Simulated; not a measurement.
{"formula": "RbAg3Cd(CN)6", "space_group": "P312", "property": "piezoelectric response", "method": {"name": "r²SCAN, from the Berry phases and stresses of strained cells, the Born charges and the vibrations at Γ, at 0 K", "program": "dft", "known_error": "In our tests of r²SCAN on three crystals like wurtzite, d₃₃ was 2 to 20% from the measured one, and a soft crystal's coefficients, or those whose electrons' and atoms' parts largely cancel, can be much further off."}, "notes": ["The coefficients are the independent ones of one domain, in Voigt's notation, with x along a and y in the plane of a and b. e is for a held strain, and d for a free crystal. Both change sign in the inverted crystal.", "The remaining notes are on the crystal's structure and ground state.", "The gap in r²SCAN is typically 20 to 30% too narrow, by our tests."], "caution": "Some of these results are doubtful; see the notes after them.", "structure": {"cell": {"a": 7.054, "c": 8.305}, "sites": [["Rb", "1a", 0, 0, 0], ["Ag", "3k", 0.8179, 0.1821, 0.5], ["Cd", "1c", "1/3", "2/3", 0], ["C", "6l", 0.3496, 0.0219, 0.7085], ["N", "6l", 0.0708, 0.4073, 0.8271]], "relaxed_in": "r²SCAN", "starting_structure": "a calculated one from the Materials Project"}, "values": {"largest_longitudinal_e_C_per_m2": 0.06, "largest_longitudinal_d_pC_per_N": null, "largest_shear_d_pC_per_N": null, "size_of_hydrostatic_d_pC_per_N": 0.0, "largest_longitudinal_g_mV_m_per_N": null, "largest_thickness_coupling_k2_percent": 0.4, "largest_shear_thickness_coupling_k2_percent": null, "largest_clamped_film_e31f_C_per_m2": null, "largest_harvesting_figure_GPa": null, "e_C_per_m2": {"e14": -0.04, "e22": 0.06}, "d_pC_per_N": null, "elastic_constants_GPa": {"C11": 21.1, "C12": 16.7, "C13": 38.6, "C33": 111, "C44": 11.8, "C15": -3.3}}, "ground_state": {"method": "r²SCAN", "program": "dft", "energy_above_hull_meV_per_atom": 313, "magnetic_order": "none"}, "notes_on_the_results": {"notes": ["Strain coefficients, for a free crystal, as calculated but too unsure to count: d₁₄ = 7.6 and d₂₂ = 19.7 pC/N.", "The longitudinal e is largest in size along the lattice's [1 −1 0], at +0.06 C/m². Of that, 0.00 comes from the electrons with the atoms held, and +0.06 from the atoms' shifts, to which the vibration at 112 cm⁻¹ (46% N, 26% Ag and 17% C, by kinetic energy) gives +0.05.", "A plate's most nearly longitudinal thickness vibration has a coupling k² of up to 0.4%, with the plate's normal along the lattice's [1 −1 0]. Along it, the static permittivity with the cell held is 4.8, and the stiffness against stretching is 21 GPa. A shear thickness vibration's k² is too unsure to count as a result, since a small error in the forces would change it by more than a quarter.", "A clamped film's transverse coefficient e₃₁,f is too unsure to count as a result, since a small error in the forces would change it by more than a quarter.", "The strain coefficients d are too unsure to count one by one, since together they would change by more than a quarter with C₁₁, C₂₂, … C₆₆ each 1 GPa stiffer and the vibrations stiffer by their likely error. Most of that change comes from the elastic constants. So stiffened, the largest longitudinal d would be 9.5 pC/N, a plate's largest voltage coefficient g would be 226 mV m/N and the largest shear coefficient would be 18.3 pC/N. The crystal isn't polar, so an equal pressure on all sides gives no polarisation.", "No total e here reaches 0.1 C/m², and two programs' values can differ by 0.02 C/m², so e and the figures that follow from it are rough.", "Those oversensitive figures came out as follows: the shear k² 4.6%, e₃₁,f 0.16 C/m², e₃₁,f²/ε 0.6 GPa, the largest longitudinal d 19.7 pC/N, a plate's largest g 445.2 mV m/N and the largest shear coefficient 39.8 pC/N."]}, "run_times": {"this_property": ["r²SCAN DFPT Γ-point phonons, permittivity and Born charges with their ground state (17 atoms, 4×4×4 k-mesh, further k-points of its own for the field's response): 64 s on 16 vCPUs (Intel Xeon).", "r²SCAN single point with Berry-phase polarisation, 5 runs (17 atoms, 48 k-points): 20 to 31 s each on 4 vCPUs (Intel Xeon), summing to 2.4 min.", "Together these used 27 vCPU-minutes."]}}